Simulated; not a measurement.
{"formula": "BaF2", "space_group": "Fm-3m", "property": "the optical frequencies, with the atoms that move in each", "method": {"name": "lattice dynamics at Γ, starting from the crystal as relaxed in AM05", "program": "VASP 6.6.1", "run_in": "AM05", "as_run": ["VASP calculated the vibrations at Γ from displacements in AM05, for the relaxed crystal."], "in_general": "The harmonic frequencies at the zone centre of the primitive cell are calculated in the ground state's own method and magnetic order, for a metal or an insulator. They leave out the longitudinal shift, anharmonicity and the rest of the zone, so they can't show that a crystal is stable. Against 15 or more crystals' measurements, r²SCAN's and HSE06's highest frequency was typically 2 or 3% off, more if soft. Our DFT code gives the force constants, or VASP the forces on displaced atoms, from which our own scripts take them. The scripts impose the crystal's symmetry and the acoustic sum rule, and find the modes."}, "notes": ["VASP calculated the vibrations at Γ from displacements in AM05, for the relaxed crystal."], "values": {"lowest_optical_vibration_at_Γ_in_cm⁻¹": 168, "highest_vibration_at_Γ_without_the_longitudinal_shift_in_cm⁻¹": 233}, "structure": {"cell": {"a": 6.178}, "sites": [["Ba", "4a", 0, 0, 0], ["F", "8c", 0.25, 0.25, 0.25]], "relaxed_in": "AM05", "starting_structure": "a measured one from the Crystallography Open Database"}, "notes_on_the_results": {"notes": ["Optical vibrations at Γ in cm⁻¹, each with the element that has the largest share of its kinetic energy: 168 (×3, 78% F), 233 (×3, 100% F). In a polar crystal these are the transverse frequencies.", "Each element's frequency in cm⁻¹, if one of its atoms moved in every primitive cell, all in step, with the other atoms held, as a root mean square over sites and directions: Ba 78 and F 196. The root mean square of all the frequencies at Γ, with the three acoustic ones as zero, is 166 cm⁻¹."]}, "run_times": {"this_calculation": ["VASP, AM05 forces in one displaced cell for Γ phonons, 2 runs (3 atoms, 6×6×6 k-mesh): 19 to 46 s each on 16 vCPUs."]}}